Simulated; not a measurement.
{"formula": "Tl3NpI2Br6", "space_group": "C2/m", "property": "relaxed structure and formation energy", "method": {"name": "r²SCAN+U (U = 1 eV on Np)", "program": "dft", "known_error": "On 18 oxides and halides of Np and Pu in our tests, each left out of the fit of its elements' energies, it missed measured formation enthalpies by 0.04 eV per atom on average, but, partly against estimated enthalpies, it put some halides 0.05 to 0.27 too low."}, "notes": ["The values with spin–orbit coupling rest on a further run, with no atom moved and the spins started along c. All the others leave it out.", "The hull is built from a list of measured and predicted phases of these elements, in the same method. Most of those were relaxed by a learned potential and then loosely by DFT, which in a few left the potential's cell as it was.", "The energies of the metals with a U, and of O₂, F₂ and Cl₂, each have a shift that is fitted to measured formation enthalpies.", "In our tests on halides, partly against estimated enthalpies, the method favoured trivalent Np too much, by up to 0.25 eV per atom, which bears on the energy above the hull.", "A label such as Tl1 counts that element's sites, in the structure's order.", "Our list of phases has no other structure of this formula, so none was compared.", "The moments on neptunium are the spins alone, without the orbital moment, which opposes the spin and is usually as large or larger. The real moments on neptunium, and their order, may be quite different, or they may vanish.", "Neptunium has no stable isotope, so this crystal is radioactive.", "Its gap is called direct or indirect in the zone of the magnetic cell, which is twice as large as the crystal's primitive cell and folds its bands.", "The formation energy isn't corrected for spin–orbit coupling.", "In our tests on NpO₂ and PuO₂, the gap in r²SCAN+U was 0.9 to 1.4 eV too narrow (against the measured gaps in McCleskey et al., J. Appl. Phys. 113, 013515, 2013).", "With spin–orbit coupling a gap in r²SCAN+U is usually too narrow, so it needn't be nearer the real one than the gap without.", "r²SCAN+U can choose the wrong magnetic order, or give one to a crystal that really has none."], "caution": "Some of these results are doubtful; see the notes after them.", "structure": {"cell": {"a": 16.47, "b": 8.895, "c": 6.674, "beta": 91.59}, "sites": [["Tl", "2a", 0, 0, 0], ["Tl", "4f", 0.25, 0.25, 0.5], ["Np", "2d", 0, 0.5, 0.5], ["I", "4i", 0.1659, 0, 0.816], ["Br", "4i", 0.3607, 0, 0.2581], ["Br", "8j", 0.071, 0.2794, 0.2663]], "relaxed_in": "r²SCAN+U (U = 1 eV on Np)", "before_relaxation": {"source": "a calculated one from the Alexandria database", "space_group": "C2/m", "cell": {"a": 16.707, "b": 9.188, "c": 6.709, "beta": 91.18}, "sites": [["Tl", "2a", 0, 0, 0], ["Tl", "4f", 0.25, 0.25, 0.5], ["Np", "2d", 0, 0.5, 0.5], ["I", "4i", 0.1775, 0, 0.8168], ["Br", "4i", 0.3647, 0, 0.2638], ["Br", "8j", 0.069, 0.2891, 0.2714]]}}, "values": {"formation_energy_eV_per_atom": -1.096, "energy_above_hull_meV_per_atom": 80, "band_gap_eV": 0.16, "gap_is_direct": false, "least_direct_gap_eV": 0.38, "density_g_per_cm3": 5.38, "volume_Å3_per_atom": 40.72, "magnetic_order": "antiferromagnetic", "kind_of_order_is_decided_in_this_method": false, "net_moment_μB_per_formula_unit": 0.0, "band_gap_with_spin_orbit_eV": 0.0, "dimensions_of_bonding": 3, "is_polar": false, "nearest_neighbours_Å": {"Np–Br": 2.77, "Tl–I": 3.03, "Tl–Br": 3.25}, "neighbours": {"Tl1": "2 I at 3.03 Å and 4 Br at 3.25 Å", "Tl2": "4 Br (2 at 3.31 and 2 at 3.32 Å) and 2 I at 3.39 Å [TlBr₄I₂ octahedron, angles 71 to 109°]", "Np": "6 Br (2 at 2.77 and 4 at 2.78 Å) [NpBr₆ octahedron]", "I": "3 Tl (1 at 3.03 and 2 at 3.39 Å)", "Br1": "1 Np at 2.77 Å and 2 Tl at 3.32 Å", "Br2": "1 Np at 2.78 Å and 2 Tl at 3.25 and 3.31 Å"}, "lowest_mixture_of_other_formulas": [{"formula": "Tl2NpBr6", "space_group": "P2_1/c", "share_of_atoms": 0.375, "formation_energy_eV_per_atom": -1.392, "structure_is_from": "Alexandria"}, {"formula": "Tl2NpBr5", "space_group": "Pnma", "share_of_atoms": 0.333, "formation_energy_eV_per_atom": -1.516, "structure_is_by_analogy": true}, {"formula": "TlI3", "space_group": "Pnma", "share_of_atoms": 0.167, "formation_energy_eV_per_atom": -0.398, "structure_is_from": "the Materials Project"}, {"formula": "TlIBr", "space_group": "I4/mmm", "share_of_atoms": 0.125, "formation_energy_eV_per_atom": -0.658, "structure_is_from": "Alexandria"}], "energy_above_that_mixture_meV_per_atom": 80}, "notes_on_the_results": {"notes": ["DFT reaches this structure both by itself and after a learned potential has taken the relaxation's first steps. No distortion of lower symmetry was looked for, except any that an order of spins or orbitals brings, so the crystal may be unstable against one.", "Its opposed spins lie so far apart that its lead over parallel ones probably comes from another filling of the orbitals, and not from their coupling, so the kind of order isn't decided.", "Through its 2 I and 4 Br, Tl1 shares corners with 8 Tl (Tl–Br/I–Tl 120 to 130°) and 4 Np. Through its 2 I and 4 Br, Tl2 shares edges with 2 Tl and 2 Np, and corners with 4 Tl (Tl–Br/I–Tl 120 to 130°). Through its 6 Br, Np shares edges with 4 Tl, and corners with 4 Tl.", "The formation energy is relative to hcp Tl, Np's fitted energy, solid I₂ and solid Br₂.", "Occupations of the f shells' natural orbitals, out of 1 for each spin, with U = 1 eV on Np: Np, majority 1.00 × 3, 0.17 × 2, 0.16, 0.00 and minority 0.10, 0.09 × 2, 0.03 × 2, 0.02, 0.00. These 5f orbitals are found without spin–orbit coupling, which would mix them, so the real states are combinations of them.", "The electrons with a U may settle in several states, and this is the lowest that a search found in this cell.", "With spin–orbit coupling it has no gap, as the valence and conduction bands overlap by at least 0.19 eV."]}, "run_times": {"relaxation_and_ground_state": ["The learned potential PET-OMat, first guess at the structure, which DFT may not use (12 atoms): 8 s on 4 vCPUs (AMD EPYC).", "r²SCAN+U single point, 7 runs: from 20 s (24 atoms, 8 k-points, spin-polarised, light settings) to 38 s (12 atoms, 24 k-points, spin-polarised) on 4 vCPUs (AMD EPYC), summing to 3.4 min.", "r²SCAN+U single point, 9 runs (spin-polarised, light settings): from 10 s (12 atoms, 50 k-points) to 54 s (24 atoms, 24 k-points) on 16 vCPUs, summing to 3.6 min.", "r²SCAN+U search for the lowest filling of the orbitals, 3 runs (spin-polarised, light settings): from 27 s (24 atoms, 4 k-points) to 72 s (12 atoms, 9 k-points) on 4 vCPUs (AMD EPYC), summing to 2.8 min.", "r²SCAN+U relaxation, 6 runs (spin-polarised): from 40 s (12 atoms, 32 k-points, 5 steps) to 3.5 min (12 atoms, 90 k-points, 9 steps) on 16 vCPUs (AMD EPYC), summing to 14 min.", "r²SCAN+U single point with band energies, 4 runs (24 atoms, spin-polarised): from 2.1 min (12 k-points, bands at 14 k-points) to 8.2 min (96 k-points, bands at 67 k-points) on 16 vCPUs, summing to 18 min.", "r²SCAN+U+SOC single point with band energies (24 atoms, 12 k-points, bands at 14 k-points): 13 min on 16 vCPUs (Intel Xeon).", "Together these used 14 vCPU-hours."]}}